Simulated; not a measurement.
{"series": "A free film of monoclinic (P2₁/c) ZrO2 with (-111) faces, 5 layers of cations thick, at its crystal's own lattice, with n × (NH3 taken up) on each face of the cell", "what_changes": "the number n", "about": "These values are gathered from the members' own records, and the series may have further members that aren't given here. A pair of members is compared in the methods that have both. The methods disagree on it if two put it in opposite orders, each by more than any stated margin, and it's otherwise too close to tell if one is within that margin. Signs are counted likewise. A percentage is null where the mean size is within the margin. Agreement between methods doesn't show that they're right.", "quantities": [{"quantity": "the mean surface energy of its two faces, against free NH3 at 0 K, in J/m²", "methods_and_checks": ["Single points, in VASP unless another code is named, on r²SCAN+rVV10 structures that the learned potential PET-MAD searched, at 0 K with static nuclei. One-shot HSE06 is HSE06's energy and levels on r²SCAN+rVV10's orbitals, without self-consistency. r²SCAN+rVV10's adsorption energies of water, with no vibrations, against 10 heats measured on oxides' powders: 39% off on average (our mark is 25%), and 10 are too large in size; the changes between them are 59% off (mark 50%), and 26 of 33 go the right way. This missed our marks. r²SCAN+rVV10's adsorption energies of water and ammonia, with no vibrations, against 6 from thermal desorption off single faces of TiO2 and MgO: 24% off on average (our mark is 25%), and 5 are too large in size; the changes between them are 40% off (mark 50%), and 6 of 6 go the right way. This met our marks. r²SCAN+rVV10's surface energies with water, against 7 measured on powders: 62% off on average (our mark is 25%), and 0 are too large in size; the changes between them are 92% off (mark 50%), and 13 of 17 go the right way. This missed our marks. A search with twice the effort, from another seed, found a lower form, by over 0.02 J/m², in 3 of 34 films with an ending or moved ions that keep their phase. The largest gain was 0.09 J/m², or 8% of their mean surface energy. The records give the forms so found, but a film with no such start may have missed as much."], "members": [{"member": "n = 1", "r²SCAN+rVV10": 0.902, "r²SCAN": 0.738, "PBEsol": 0.68, "LDA": 0.779, "one-shot HSE06": 0.698}, {"member": "n = 3", "r²SCAN+rVV10": 0.276, "r²SCAN": 0.237, "PBEsol": 0.173, "LDA": -0.001, "one-shot HSE06": 0.285}], "agreement": {"margin": 0.02, "all methods": {"on_each_member's_sign": {"agree": 1, "disagree": 0, "too_close_to_tell": 1}, "on_each_pair's_order": {"agree": 1, "disagree": 0}}, "r²SCAN against r²SCAN+rVV10": {"on_each_member's_sign": {"agree": 2, "disagree": 0}, "on_each_pair's_order": {"agree": 1, "disagree": 0}, "mean_difference": -0.102, "mean_absolute_difference_as_percent_of_the_mean_size": 17.2, "mean_absolute_difference_in_changes_between_members_as_percent_of_their_mean_size": 20.0}, "PBEsol against r²SCAN+rVV10": {"on_each_member's_sign": {"agree": 2, "disagree": 0}, "on_each_pair's_order": {"agree": 1, "disagree": 0}, "mean_difference": -0.163, "mean_absolute_difference_as_percent_of_the_mean_size": 27.6, "mean_absolute_difference_in_changes_between_members_as_percent_of_their_mean_size": 19.0}, "LDA against r²SCAN+rVV10": {"on_each_member's_sign": {"agree": 1, "disagree": 0, "too_close_to_tell": 1}, "on_each_pair's_order": {"agree": 1, "disagree": 0}, "mean_difference": -0.2, "mean_absolute_difference_as_percent_of_the_mean_size": 34.0, "mean_absolute_difference_in_changes_between_members_as_percent_of_their_mean_size": 24.6}, "one-shot HSE06 against r²SCAN+rVV10": {"on_each_member's_sign": {"agree": 2, "disagree": 0}, "on_each_pair's_order": {"agree": 1, "disagree": 0}, "mean_difference": -0.0975, "mean_absolute_difference_as_percent_of_the_mean_size": 18.1, "mean_absolute_difference_in_changes_between_members_as_percent_of_their_mean_size": 34.0}}}, {"quantity": "the film's energy over the compound's usual crystal, against free NH3 at 0 K, in meV per cation", "methods_and_checks": ["Single points, in VASP unless another code is named, on r²SCAN+rVV10 structures that the learned potential PET-MAD searched, at 0 K with static nuclei. One-shot HSE06 is HSE06's energy and levels on r²SCAN+rVV10's orbitals, without self-consistency. r²SCAN+rVV10's adsorption energies of water, with no vibrations, against 10 heats measured on oxides' powders: 39% off on average (our mark is 25%), and 10 are too large in size; the changes between them are 59% off (mark 50%), and 26 of 33 go the right way. This missed our marks. r²SCAN+rVV10's adsorption energies of water and ammonia, with no vibrations, against 6 from thermal desorption off single faces of TiO2 and MgO: 24% off on average (our mark is 25%), and 5 are too large in size; the changes between them are 40% off (mark 50%), and 6 of 6 go the right way. This met our marks. r²SCAN+rVV10's surface energies with water, against 7 measured on powders: 62% off on average (our mark is 25%), and 0 are too large in size; the changes between them are 92% off (mark 50%), and 13 of 17 go the right way. This missed our marks. A search with twice the effort, from another seed, found a lower form, by over 0.02 J/m², in 3 of 34 films with an ending or moved ions that keep their phase. The largest gain was 0.09 J/m², or 8% of their mean surface energy. The records give the forms so found, but a film with no such start may have missed as much."], "members": [{"member": "n = 1", "r²SCAN+rVV10": 249.8, "r²SCAN": 204.3, "PBEsol": 188.5, "LDA": 215.7, "one-shot HSE06": 193.5}, {"member": "n = 3", "r²SCAN+rVV10": 76.6, "r²SCAN": 65.8, "PBEsol": 48.0, "LDA": -0.1, "one-shot HSE06": 78.8}], "agreement": {"margin": 3.0, "all methods": {"on_each_member's_sign": {"agree": 1, "disagree": 0, "too_close_to_tell": 1}, "on_each_pair's_order": {"agree": 1, "disagree": 0}}, "r²SCAN against r²SCAN+rVV10": {"on_each_member's_sign": {"agree": 2, "disagree": 0}, "on_each_pair's_order": {"agree": 1, "disagree": 0}, "mean_difference": -28.1, "mean_absolute_difference_as_percent_of_the_mean_size": 17.2, "mean_absolute_difference_in_changes_between_members_as_percent_of_their_mean_size": 20.0}, "PBEsol against r²SCAN+rVV10": {"on_each_member's_sign": {"agree": 2, "disagree": 0}, "on_each_pair's_order": {"agree": 1, "disagree": 0}, "mean_difference": -45.0, "mean_absolute_difference_as_percent_of_the_mean_size": 27.5, "mean_absolute_difference_in_changes_between_members_as_percent_of_their_mean_size": 18.9}, "LDA against r²SCAN+rVV10": {"on_each_member's_sign": {"agree": 1, "disagree": 0, "too_close_to_tell": 1}, "on_each_pair's_order": {"agree": 1, "disagree": 0}, "mean_difference": -55.4, "mean_absolute_difference_as_percent_of_the_mean_size": 33.9, "mean_absolute_difference_in_changes_between_members_as_percent_of_their_mean_size": 24.6}, "one-shot HSE06 against r²SCAN+rVV10": {"on_each_member's_sign": {"agree": 2, "disagree": 0}, "on_each_pair's_order": {"agree": 1, "disagree": 0}, "mean_difference": -27.1, "mean_absolute_difference_as_percent_of_the_mean_size": 17.9, "mean_absolute_difference_in_changes_between_members_as_percent_of_their_mean_size": 33.8}}}, {"quantity": "the film's gap, in eV", "methods_and_checks": ["Single points, in VASP unless another code is named, on r²SCAN+rVV10 structures that the learned potential PET-MAD searched, at 0 K with static nuclei. One-shot HSE06 is HSE06's energy and levels on r²SCAN+rVV10's orbitals, without self-consistency. The crystals' ionisation energies in HSE06, one-shot or self-consistent, against 9 from photoemission on oxides and GaN: 7% off on average (our mark is 10%), and 3 are too large in size; the changes between them are 71% off (mark 50%), and 24 of 27 go the right way. This missed our marks. A search with twice the effort, from another seed, found a lower form, by over 0.02 J/m², in 3 of 34 films with an ending or moved ions that keep their phase. The largest gain was 0.09 J/m², or 8% of their mean surface energy. The records give the forms so found, but a film with no such start may have missed as much. With hydrogen on the faces, the levels depend on which of several nearly tied arrangements is lowest. In 33 of our first 94 watered films with several forms, those within 0.1 eV of each other differed by over 0.5 eV in the vacuum's step, and by up to 1.9 eV, or 30% of an ionisation energy. One-shot gaps are wider than self-consistent ones by 10% in TiO2, 32% in CeO2, and within 5% of them in our other compounds that had both."], "members": [{"member": "n = 1", "r²SCAN+rVV10": 4.1, "one-shot HSE06": 5.29}, {"member": "n = 3", "r²SCAN+rVV10": 3.8, "one-shot HSE06": 4.47}], "agreement": {"margin": 0.05, "one-shot HSE06 against r²SCAN+rVV10": {"on_each_member's_sign": {"agree": 2, "disagree": 0}, "on_each_pair's_order": {"agree": 1, "disagree": 0}, "mean_difference": 0.93, "mean_absolute_difference_as_percent_of_the_mean_size": 23.5, "mean_absolute_difference_in_changes_between_members_as_percent_of_their_mean_size": 173.3}}}, {"quantity": "the crystal's ionisation energy through the film's faces, as their mean, in eV", "methods_and_checks": ["Single points, in VASP unless another code is named, on r²SCAN+rVV10 structures that the learned potential PET-MAD searched, at 0 K with static nuclei. One-shot HSE06 is HSE06's energy and levels on r²SCAN+rVV10's orbitals, without self-consistency. The crystals' ionisation energies in HSE06, one-shot or self-consistent, against 9 from photoemission on oxides and GaN: 7% off on average (our mark is 10%), and 3 are too large in size; the changes between them are 71% off (mark 50%), and 24 of 27 go the right way. This missed our marks. A search with twice the effort, from another seed, found a lower form, by over 0.02 J/m², in 3 of 34 films with an ending or moved ions that keep their phase. The largest gain was 0.09 J/m², or 8% of their mean surface energy. The records give the forms so found, but a film with no such start may have missed as much. With hydrogen on the faces, the levels depend on which of several nearly tied arrangements is lowest. In 33 of our first 94 watered films with several forms, those within 0.1 eV of each other differed by over 0.5 eV in the vacuum's step, and by up to 1.9 eV, or 30% of an ionisation energy. One-shot gaps are wider than self-consistent ones by 10% in TiO2, 32% in CeO2, and within 5% of them in our other compounds that had both."], "members": [{"member": "n = 1", "r²SCAN+rVV10": 5.68, "one-shot HSE06": 6.41}, {"member": "n = 3", "r²SCAN+rVV10": 4.62, "one-shot HSE06": 5.35}], "agreement": {"margin": 0.05, "one-shot HSE06 against r²SCAN+rVV10": {"on_each_member's_sign": {"agree": 2, "disagree": 0}, "on_each_pair's_order": {"agree": 1, "disagree": 0}, "mean_difference": 0.73, "mean_absolute_difference_as_percent_of_the_mean_size": 14.2, "mean_absolute_difference_in_changes_between_members_as_percent_of_their_mean_size": 0.0}}}, {"quantity": "the energy of the change from the bare film, against free NH3 at 0 K, in eV for each (NH3 taken up)", "methods_and_checks": ["Single points, in VASP unless another code is named, on r²SCAN+rVV10 structures that the learned potential PET-MAD searched, at 0 K with static nuclei. One-shot HSE06 is HSE06's energy and levels on r²SCAN+rVV10's orbitals, without self-consistency. r²SCAN+rVV10's adsorption energies of water, with no vibrations, against 10 heats measured on oxides' powders: 39% off on average (our mark is 25%), and 10 are too large in size; the changes between them are 59% off (mark 50%), and 26 of 33 go the right way. This missed our marks. r²SCAN+rVV10's adsorption energies of water and ammonia, with no vibrations, against 6 from thermal desorption off single faces of TiO2 and MgO: 24% off on average (our mark is 25%), and 5 are too large in size; the changes between them are 40% off (mark 50%), and 6 of 6 go the right way. This met our marks. r²SCAN+rVV10's surface energies with water, against 7 measured on powders: 62% off on average (our mark is 25%), and 0 are too large in size; the changes between them are 92% off (mark 50%), and 13 of 17 go the right way. This missed our marks. A search with twice the effort, from another seed, found a lower form, by over 0.02 J/m², in 3 of 34 films with an ending or moved ions that keep their phase. The largest gain was 0.09 J/m², or 8% of their mean surface energy. The records give the forms so found, but a film with no such start may have missed as much."], "members": [{"member": "n = 1", "r²SCAN+rVV10": -1.277, "r²SCAN": -1.115, "PBEsol": -1.113, "LDA": -1.426, "one-shot HSE06": -0.956}, {"member": "n = 3", "r²SCAN+rVV10": -1.003, "r²SCAN": -0.833, "PBEsol": -0.839, "LDA": -1.195, "one-shot HSE06": -0.701}], "agreement": {"margin": 0.03, "all methods": {"on_each_member's_sign": {"agree": 2, "disagree": 0}, "on_each_pair's_order": {"agree": 1, "disagree": 0}}, "r²SCAN against r²SCAN+rVV10": {"on_each_member's_sign": {"agree": 2, "disagree": 0}, "on_each_pair's_order": {"agree": 1, "disagree": 0}, "mean_difference": 0.166, "mean_absolute_difference_as_percent_of_the_mean_size": 14.6, "mean_absolute_difference_in_changes_between_members_as_percent_of_their_mean_size": 2.9}, "PBEsol against r²SCAN+rVV10": {"on_each_member's_sign": {"agree": 2, "disagree": 0}, "on_each_pair's_order": {"agree": 1, "disagree": 0}, "mean_difference": 0.164, "mean_absolute_difference_as_percent_of_the_mean_size": 14.4, "mean_absolute_difference_in_changes_between_members_as_percent_of_their_mean_size": 0.0}, "LDA against r²SCAN+rVV10": {"on_each_member's_sign": {"agree": 2, "disagree": 0}, "on_each_pair's_order": {"agree": 1, "disagree": 0}, "mean_difference": -0.171, "mean_absolute_difference_as_percent_of_the_mean_size": 15.0, "mean_absolute_difference_in_changes_between_members_as_percent_of_their_mean_size": 15.7}, "one-shot HSE06 against r²SCAN+rVV10": {"on_each_member's_sign": {"agree": 2, "disagree": 0}, "on_each_pair's_order": {"agree": 1, "disagree": 0}, "mean_difference": 0.311, "mean_absolute_difference_as_percent_of_the_mean_size": 27.3, "mean_absolute_difference_in_changes_between_members_as_percent_of_their_mean_size": 6.9}}}, {"quantity": "the mean surface stress, in N/m", "methods_and_checks": ["Single points, in VASP unless another code is named, on r²SCAN+rVV10 structures that the learned potential PET-MAD searched, at 0 K with static nuclei. One-shot HSE06 is HSE06's energy and levels on r²SCAN+rVV10's orbitals, without self-consistency. It hasn't been checked against measurements. A search with twice the effort, from another seed, found a lower form, by over 0.02 J/m², in 3 of 34 films with an ending or moved ions that keep their phase. The largest gain was 0.09 J/m², or 8% of their mean surface energy. The records give the forms so found, but a film with no such start may have missed as much."], "members": [{"member": "n = 1", "r²SCAN+rVV10": 3.09}, {"member": "n = 3", "r²SCAN+rVV10": 0.63}]}]}